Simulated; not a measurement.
{"formula": "Li3Sb", "space_group": "Fm-3m", "property": "refractive index and optical absorption", "method": {"name": "r²SCAN by independent particles, moved to HSE06's gap, without excitons, local fields, phonons or spin–orbit coupling", "program": "dft", "known_error": "In our tests on 54 crystals with direct gaps over 1.2 eV, it missed the refractive index measured below the gap by 3% on average, while Abbe numbers were about a quarter too high, and absorption near the edge was often only half the measured."}, "notes": ["The onsets share the error of HSE06's gap. In our tests on 150 semiconductors to which it gave 1 to 4 eV, HSE06 missed the measured gap by 0.3 eV on average, and was up to about 1 eV too narrow in ionic ones.", "The remaining notes are on the crystal's structure and ground state.", "A real form can lie above another if it is made at high pressure or temperature. DFT can also misrank two forms, as r²SCAN puts rutile above anatase, and hcp Co above bcc.", "With spin–orbit coupling a gap in r²SCAN is usually too narrow, so it needn't be nearer the real one than the gap without."], "caution": "Some of these results are doubtful; see the notes after them.", "values": {"refractive_index_at_long_wavelengths": 3.01, "electronic_permittivity": 9.04, "refractive_index_at_589_nm": 3.48, "abbe_number": null, "onset_of_direct_absorption_at_1_per_μm_eV": 3.09, "onset_above_band_gap_eV": 1.89, "onset_of_direct_absorption_at_10_per_μm_eV": 3.23, "direct_absorption_at_589_nm_per_μm": 0, "efficiency_of_an_ideal_solar_cell_0.5_μm_thick_by_direct_absorption_percent": 1.1}, "structure": {"cell": {"a": 6.546}, "sites": [["Li", "4a", 0, 0, 0], ["Li", "8c", 0.25, 0.25, 0.25], ["Sb", "4b", 0.5, 0.5, 0.5]], "relaxed_in": "r²SCAN", "starting_structure": "a measured one from the Crystallography Open Database"}, "ground_state": {"method": "r²SCAN", "program": "dft", "energy_above_hull_meV_per_atom": 10, "magnetic_order": "none"}, "notes_on_the_results": {"notes": ["Every transition is moved up by 0.03 eV, which makes the least direct gap 3.03 eV, as in HSE06. The band gap in HSE06 is 1.19 eV, and without phonons nothing is absorbed between the two.", "The transition across r²SCAN's least direct gap, at Γ, is allowed: its Kane energy 2|p|²/m is 12.70 eV, as a mean over polarisations. That is summed over the 3 transitions within about 0.03 eV of the lowest.", "Up to 10 eV, the mean ε₂, smoothed, has a peak of 46 at 3.7 eV.", "The index rises by 0.4852 from 656 to 486 nm, for an Abbe number of 5.1, which doesn't count, since with phonons the crystal would absorb some of that light across its indirect gap.", "Sunlight (AM1.5G) offers 40.4 mA/cm² above the band gap of 1.19 eV, of which a film 500 nm thick on a mirror, with no reflection at its front, absorbs 1.5 by direct transitions. With only the radiative loss of a perfect absorber with that gap, a film's efficiency would be 1.1%. With so indirect a gap a real film also absorbs with a phonon's help, as silicon does, and could be far more efficient.", "Spin–orbit coupling, which is left out, narrows the least direct gap by 0.21 eV, and may move the onsets by as much.", "The remaining notes are on the crystal's structure and ground state.", "The crystal lies 10 meV per atom above another structure of this formula, a measured one (COD 1010289) in space group P6_3/mmc.", "Without spin–orbit coupling, a narrow gap in r²SCAN of a compound of Sb, Te, Hg or Tl can be too wide as well as too narrow."]}, "run_times": {"this_property": ["HSE06 single point with band energies (4 atoms, 6×6×6 k-mesh, bands at 2 k-points): 14 s on 16 vCPUs (AMD EPYC).", "r²SCAN single point with independent-particle optics, 2 runs (4 atoms, 6×6×6 k-mesh): 3 s (1 k-point for the optics, 8 empty bands) and 5 s (15 empty bands) on 4 vCPUs (AMD EPYC).", "Together these used 4.3 vCPU-minutes."]}}